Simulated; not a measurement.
{"formula": "LaCu3O4", "space_group": "Pm-3n", "property": "magnetic ground state among collinear orders", "method": {"name": "r²SCAN+U (U = 3 eV on Cu)", "program": "dft", "known_error": "It can choose the wrong order, or give one to a crystal that really has none, and on three antiferromagnets of divalent Cu in our tests, r²SCAN with a U made the strongest coupling 1.3 to 1.9 times the measured one. Its competing phases and elements may have used one too. Put on one zero, their energies agreed within 0.13 meV per atom in nine of ten, but about one magnetic run in fifty ended in another state."}, "notes": ["The moments are spins alone, and a site's is that within a sphere whose radius is about 0.4 of its atom's shortest bond."], "caution": "Some of these results are doubtful; see the notes after them.", "structure": {"cell": {"a": 5.763}, "sites": [["La", "2a", 0, 0, 0], ["Cu", "6c", 0.25, 0, 0.5], ["O", "8e", 0.25, 0.25, 0.25]], "relaxed_in": "r²SCAN+U (U = 3 eV on Cu)", "starting_structure": "a calculated one from the Alexandria database"}, "values": {"magnetic_order": "ferromagnetic", "kind_of_order_is_decided_in_this_method": false, "net_moment_μB_per_formula_unit": 2.0, "magnetisation_T": 0.24, "site_moments_μB": {"Cu": 0.42, "O": 0.21}, "spin_polarisation_at_fermi_level_percent": -100, "whole_band_gap_of_the_insulating_spin_eV": 1.32, "list_of_orders": [{"order": "spins opposed in 2/3 of the Cu–Cu pairs at 2.88 Å and 2/3 at 5.39 Å", "energy_meV_per_magnetic_atom": -0.5}, {"order": "parallel spins", "energy_meV_per_magnetic_atom": 0}, {"order": "spins opposed in 1/3 of the Cu–Cu pairs at 2.88 Å and 1/3 at 5.39 Å", "energy_meV_per_magnetic_atom": 4.9}, {"order": "spins opposed in 1/3 of the Cu–Cu pairs at 2.88 Å and 2/3 at 5.39 Å", "energy_meV_per_magnetic_atom": 5.5}, {"order": "spins opposed in all of the Cu–Cu pairs at 2.88 Å and half at 5.39 Å", "energy_meV_per_magnetic_atom": 11.8}]}, "ground_state": {"method": "r²SCAN+U", "program": "dft", "energy_above_hull_meV_per_atom": 79}, "notes_on_the_results": {"notes": ["By their coarse meshes of k-points, the list's energies can be several meV off.", "The polarisation is averaged over about 0.1 eV, and is negative since it favours the minority spin.", "The magnetic order is undecided, since the lowest states are too close to rank with confidence. One of them has opposed spins and no net moment, and the values are for another.", "No state is clearly lower than this one, of those found from 12 collinear starts. The list's distances and energies, per Cu, are from rougher runs with fewer k-points, on the structure relaxed from parallel spins. With the two compared states relaxed and with the full k-points, the best other state lies 0.1 meV per Cu lower. That is so slight that parallel spins are shown by convention. The list leaves out further states, from +5.7 up.", "The electrons with a U may settle in several states, and this is the lowest that a search found in this cell.", "It is a half-metal, with its gap in the majority spin.", "The crystal comes out as a metal with its U, which suits insulators: a U favours moments, and an order of charges or orbitals that would open a gap can be missed."]}}